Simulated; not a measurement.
{"formula": "Sr3Al2NbO9", "space_group": "P-3m1", "property": "surface energy and work function", "of": {"face": "(0 0 0 1)", "terminations": ["half a plane of Al, with SrO3 at 1.08 Å beneath it as cut", "half a plane of Al, with SrO3 at 1.12 Å beneath it as cut"]}, "method": {"name": "r²SCAN on a slab", "program": "dft", "known_error": "In our r²SCAN tests on four faces of Fe and Ni, work functions were 0.25 to 1.0 eV too low, and Fe's mean surface energy matched measurement; other magnets' are untested."}, "notes": ["The slab was started in the crystal's magnetic order, and no other was tried at the face.", "The surface stress is rough: in our test on one face of a metal, it went from 0.8 to 1.9 N/m with the mesh and the thickness.", "The cut leaves half of one plane on each side, and a face that ends in a whole plane can have very different values.", "The cut breaks 23.3 Sr–O (2.69 to 2.73 Å) and 11.6 Al–O (1.91 Å) bonds per nm², for the two new faces together.", "The slab's two sides differ, so its energy and stress are their means, and any pair of numbers is in the order of the terminations.", "The slab is bare and stoichiometric. A learned potential (PET-OMat) chose its cut and starting positions, from which r²SCAN relaxed it, with its middle held. A reconstruction may have been missed, and no other thickness was tried.", "The remaining notes are on the crystal's structure and ground state.", "r²SCAN can give a metal moments that are too large, or that the real one lacks, and can choose the wrong order."], "caution": "The crystal's structure or ground state is in some doubt; see the notes after the results.", "structure": {"cell": {"a": 5.453, "c": 6.724}, "sites": [["Sr", "1a", 0, 0, 0], ["Sr", "2d", "1/3", "2/3", 0.3239], ["Al", "2d", "1/3", "2/3", 0.8394], ["Nb", "1b", 0, 0, 0.5], ["O", "3e", 0.5, 0, 0], ["O", "6i", 0.1701, 0.8299, 0.671]], "relaxed_in": "r²SCAN", "starting_structure": "a calculated one from the Alexandria database", "slab": {"atoms": 60, "thickness_A": 13.4, "surface_cell": {"a": 5.45, "b": 9.45, "gamma": 90.0}}}, "values": {"mean_surface_energy_J_per_m2": 1.79, "work_function_eV": [4.55, 4.63], "mean_tensile_surface_stress_averaged_over_directions_N_per_m": -2.5, "outer_atoms_move_out_from_slab_middle_A": [{"Al": -0.65}, {"Al": -0.63}]}, "ground_state": {"method": "r²SCAN", "program": "dft", "energy_above_hull_meV_per_atom": 36, "magnetic_order": "antiferromagnetic", "kind_of_order_is_decided_in_this_method": false}, "notes_on_the_results": {"notes": ["Another cut of this face gives 1.94 J/m², as the mean of its two sides.", "Another cut of this face gives 1.72 J/m².", "The remaining notes are on the crystal's structure and ground state.", "The magnetic order is undecided, since the lowest states are too close to rank with confidence.", "The ground state's Fermi level lies about 0.3 eV below a gap of about 3.4 eV, with 2 holes between them for every 30 atoms. The crystal's carriers and moments are those of holes in its anions' p bands. A functional without exact exchange spreads such holes too far, and so can a hybrid on the same symmetric structure. A real crystal would probably trap them, on single anions or in bonds between two, and not be a magnetic metal."]}, "run_times": {"this_property": ["The learned potential PET-OMat, first guess at the structure, which DFT may not use (30 atoms): 10 s on 4 vCPUs (AMD EPYC).", "The learned potential PET-OMat, screening and relaxations of candidate slabs, 4 runs: from 2.4 min (at most 96 atoms, 1 face) to 16 min (at most 200 atoms, 7 faces) on 16 vCPUs (AMD EPYC), summing to 27 min.", "r²SCAN relaxation in a fixed cell, 5 runs (spin-polarised, cell with vacuum): from 58 s (30 atoms, 49 k-points, 9 steps) to 26 min (60 atoms, 28 k-points, 21 steps) on 16 vCPUs, summing to 41 min.", "r²SCAN single point, 9 runs (spin-polarised): from 17 s (30 atoms, 100 k-points, cell with vacuum) to 8.0 min (90 atoms, 50 k-points, cell with vacuum) on 16 vCPUs, summing to 32 min.", "Together these used 27 vCPU-hours.", "These runs were for 5 cuts of its faces together."]}}